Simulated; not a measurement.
{"formula": "Y2Rh2In3", "space_group": "C2/m", "property": "surface energy and work function", "of": {"face": "(3 1 -1)", "termination": "Rh, with Y at 0.30 Å beneath it as cut"}, "method": {"name": "r²SCAN on a slab", "program": "dft", "known_error": "In our r²SCAN tests, work functions were 0.2 eV too low on average and up to 0.7 (37 faces of 16 crystals), and five elements' mean surface energies within 21% of measurement; compounds' are untested."}, "notes": ["The surface stress is rough: in our test on one face of a metal, it went from 0.8 to 1.9 N/m with the mesh and the thickness.", "The slab is bare and stoichiometric. A learned potential (PET-OMat) chose its cut and starting positions, from which r²SCAN relaxed it. A reconstruction may have been missed, and no other thickness was tried."], "values": {"surface_energy_J_per_m2": 1.03, "work_function_eV": 3.76, "tensile_surface_stress_averaged_over_directions_N_per_m": 1.2, "outer_atoms_move_out_from_slab_middle_A": {"Rh": -0.37}}, "structure": {"cell": {"a": 10.06, "b": 4.388, "c": 7.36, "beta": 111.71}, "sites": [["Y", "4i", 0.3524, 0, 0.2108], ["Rh", "4i", 0.3581, 0, 0.8064], ["In", "2a", 0, 0, 0], ["In", "4i", 0.1327, 0, 0.449]], "relaxed_in": "r²SCAN", "starting_structure": "a calculated one from the Alexandria database", "slab": {"atoms": 28, "thickness_A": 10.6, "surface_cell": {"a": 7.54, "b": 8.28, "gamma": 114.6}}}, "ground_state": {"method": "r²SCAN", "program": "dft", "energy_above_hull_meV_per_atom": 24, "magnetic_order": "none"}, "notes_on_the_results": {"notes": ["The cut breaks 17.6 Y–In (3.29 to 3.49 Å), 7.0 Rh–In (2.72 to 2.91 Å), 7.0 Y–Rh (2.96 to 3.02 Å), 3.5 In–In (3.03 to 3.10 Å) and 1.8 Rh–Rh (3.20 Å) bonds per nm², for the two new faces together."]}, "run_times": {"this_property": ["The learned potential PET-OMat, first guess at the structure, which DFT may not use (7 atoms): 8 s on 4 vCPUs (AMD EPYC).", "The learned potential PET-OMat, screening and relaxations of candidate slabs, 3 runs (at most 112 atoms): from 31 s (1 face) to 2.8 min (14 faces) on 16 vCPUs (AMD EPYC), summing to 4.0 min.", "r²SCAN relaxation in a fixed cell, 5 runs (cell with vacuum): from 22 s (14 atoms, 81 k-points, 5 steps) to 2.3 min (28 atoms, 35 k-points, 5 steps) on 16 vCPUs, summing to 5.5 min.", "r²SCAN single point, 9 runs: from 25 s (14 atoms, 169 k-points, cell with vacuum) to 85 s (28 atoms, 70 k-points, cell with vacuum) on 16 vCPUs, summing to 6.7 min.", "Together these used 4.4 vCPU-hours.", "These runs were for 5 cuts of its faces together."]}}